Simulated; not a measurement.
{"formula": "YMg2Au4Zn", "space_group": "R-3m", "property": "electric field gradients and quadrupole couplings", "method": {"name": "r²SCAN", "program": "dft", "known_error": "In our tests on 74 crystals, 83 quadrupole couplings of various elements lay typically 10% from the measured ones, and within 25% four times in five, though small ones can be far off."}, "notes": ["Spin–orbit coupling is left out, which can move the gradients at and beside Au. In our tests it moved some heavy elements' by next to nothing, and Bi's in Bi₂Se₃ by over half."], "caution": "Some of these results are doubtful; see the notes after them.", "structure": {"cell": {"a": 4.547, "c": 25.28}, "sites": [["Y", "3a", 0, 0, 0], ["Mg", "6c", 0, 0, 0.2402], ["Au", "6c", 0, 0, 0.128], ["Au", "6c", 0, 0, 0.3941], ["Zn", "3b", 0, 0, 0.5]], "relaxed_in": "r²SCAN", "starting_structure": "a calculated one from the Alexandria database"}, "values": {"sites": null}, "ground_state": {"method": "r²SCAN", "program": "dft", "energy_above_hull_meV_per_atom": 65, "magnetic_order": "none"}, "notes_on_the_results": {"notes": ["The gradients are for atoms at rest. Vzz is the tensor's principal value of largest size, in 10²¹ V/m², and η its asymmetry. C_Q is the size of eQVzz/h, for ¹⁹⁷Au, which has spin 3/2 and Q = +547 mb (Stone, IAEA, INDC(NDS)-0833, 2021). A site's number counts its element's sites in the structure's order. None is given as a value, since a gradient at Au didn't settle.", "At Au1, Vzz = +3.57 along c (towards a neighbouring Mg) and η = 0, so ¹⁹⁷Au has C_Q = 47.3 MHz and its NQR line at 23.6 MHz.", "The gradient at Au2 didn't settle, since its Vzz of about −1.10 changes by 0.28 on a coarser mesh of k-points.", "By Löwdin's projections, Au1's d orbitals hold 9.79 electrons, and dxy + dx²−y² − (dxz + dyz)/2 − dz² is +0.01, with z along the axis of Vzz. These counts move charge from anions to cations, so they compare only between sites with like neighbours, and to about 0.03 electron. A positive imbalance makes Vzz more positive, but uneven p orbitals, which aren't counted, often outweigh it.", "Vzz at other sites: Y −1.54, Mg +1.23, Zn +0.25.", "At another element's site that isn't called unsure, a coarser mesh of k-points may change the gradient by up to a quarter, or by 0.04 × 10²¹ V/m² where it is small."]}, "run_times": {"this_property": ["r²SCAN single point with electric field gradients, 2 runs (8 atoms, 800 eV cutoff): 24 s (1,372 k-points) and 63 s (2,916 k-points) on 16 vCPUs (Intel Xeon).", "r²SCAN single point (8 atoms, 722 k-points): 41 s on 4 vCPUs (Intel Xeon).", "Together these used 26 vCPU-minutes."]}}